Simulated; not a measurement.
{"formula": "BiCuO2", "space_group": "Immm", "property": "phonon spectrum", "method": {"name": "harmonic phonons by finite displacements in r²SCAN", "program": "Our DFT code for the forces and phonopy 4.13 for the interpolation, with our own scripts for the force constants and sums", "known_error": "In our tests of r²SCAN, 11 of 136 crystals with a measured structure had an imaginary mode, and in 7 crystals whose lowest mode was at 20i to 73i cm⁻¹, VASP's lay within 9 cm⁻¹ of it."}, "notes": ["The LO–TO splitting is from Born charges and ε∞ found by perturbation theory in our DFT code with r²SCAN.", "The optical frequencies at Γ are without the shift of the longitudinal modes.", "The zone's boundary is listed only where a wave doubles the cell.", "A negative frequency is an imaginary one.", "Wavevectors q are in the reciprocal axes of the conventional cell.", "The vibrations are calculated without spin–orbit coupling, which can shift them with such heavy atoms.", "The remaining notes are on the crystal's structure and ground state.", "r²SCAN binds monovalent Cu in oxides too weakly against divalent Cu and the metal, by about 0.1 eV for each Cu atom in our test against measurement. So it makes Cu₂O unstable against CuO and Cu, though the real one is stable.", "r²SCAN puts Cu's and Ag's filled d levels too high, so such a compound's gap is typically 0.8 to 1.5 eV too narrow, and can close."], "caution": "Some of these results are doubtful; see the notes after them.", "values": {"has_imaginary_modes": true, "most_imaginary_frequency_cm-1": -42, "most_imaginary_at": "q = (2/5, 0, 0)", "highest_frequency_cm-1": 693, "optical_frequencies_at_gamma_cm-1": [17, 85, 98, 109, 112, 117, 142, 142, 171, 195, 206, 219, 270, 296, 334, 414, 453, 544, 615, 635, 652], "highest_longitudinal_frequency_at_gamma_cm-1": 693, "frequencies_at_zone_boundary_cm-1": {"q = (1/2, 0, 1/2)": [13, 13, 58, 79, 82, 86, 87, 118, 132, 134, 144, 145, 204, 204, 298, 303, 304, 307, 383, 392, 584, 620, 624, 646], "q = (0, 0, 1)": [25, 28, 37, 84, 90, 98, 102, 123, 125, 128, 141, 158, 202, 236, 237, 242, 277, 311, 389, 451, 590, 616, 654, 665], "q = (0, 1/2, 1/2)": [43, 50, 57, 59, 64, 73, 98, 119, 126, 140, 144, 165, 179, 212, 289, 314, 333, 362, 422, 428, 594, 600, 638, 656], "q = (1/2, 1/2, 0)": [48, 62, 63, 71, 82, 86, 98, 119, 123, 130, 144, 188, 194, 227, 293, 298, 305, 322, 371, 388, 590, 608, 630, 641]}, "dispersion_cm-1": {"(ζ, 0, 0)": {"ζ = 0": [0, 0, 0, 17, 98, 109, 112, 117, 124, 142, 143, 171, 195, 219, 270, 296, 334, 355, 414, 453, 544, 615, 635, 652], "ζ = 1/4*": [32, 34, 48, 68, 69, 94, 101, 110, 128, 133, 141, 163, 205, 260, 260, 301, 307, 345, 402, 417, 556, 617, 637, 644], "ζ = 5/12*": [-75, 56, 61, 73, 85, 91, 94, 106, 110, 135, 147, 169, 205, 212, 286, 302, 309, 330, 384, 394, 574, 620, 632, 641], "ζ = 1/2*": [-59, 47, 63, 78, 87, 94, 96, 102, 106, 136, 147, 175, 195, 205, 284, 299, 310, 322, 376, 394, 583, 622, 625, 644], "ζ = 3/4*": [38, 57, 64, 76, 93, 94, 99, 127, 132, 134, 140, 198, 205, 238, 240, 277, 279, 295, 372, 425, 601, 607, 636, 657], "ζ = 1": [25, 28, 37, 84, 90, 98, 102, 123, 125, 128, 141, 158, 202, 236, 237, 242, 277, 311, 389, 451, 590, 616, 654, 665]}, "(0, ζ, 0)": {"ζ = 0": [0, 0, 0, 17, 85, 109, 112, 117, 117, 142, 143, 171, 195, 206, 219, 296, 334, 403, 414, 453, 561, 615, 635, 652], "ζ = 1/6*": [-7, 14, 15, 40, 81, 102, 116, 125, 125, 136, 142, 143, 202, 218, 226, 300, 333, 403, 412, 451, 566, 616, 631, 654], "ζ = 1/4*": [-6, 12, 22, 58, 76, 98, 115, 116, 129, 131, 142, 149, 198, 216, 243, 307, 332, 396, 416, 447, 571, 617, 628, 656], "ζ = 1/2*": [28, 42, 45, 57, 68, 91, 99, 112, 113, 141, 149, 165, 190, 212, 284, 317, 336, 358, 415, 435, 593, 613, 622, 660], "ζ = 3/4*": [36, 39, 46, 75, 91, 92, 98, 107, 114, 141, 153, 161, 200, 206, 283, 305, 305, 312, 383, 448, 598, 613, 637, 663], "ζ = 1": [25, 28, 37, 84, 90, 98, 102, 123, 125, 128, 141, 158, 202, 236, 237, 242, 277, 311, 389, 451, 590, 616, 654, 665]}, "(0, 0, ζ)": {"ζ = 0": [0, 0, 0, 17, 85, 98, 109, 112, 117, 142, 143, 171, 195, 206, 229, 270, 296, 334, 414, 454, 544, 615, 652, 693], "ζ = 1/4*": [8, 10, 21, 36, 85, 94, 110, 110, 115, 142, 145, 183, 183, 215, 226, 269, 291, 331, 411, 453, 549, 619, 648, 690], "ζ = 1/2*": [16, 18, 28, 69, 88, 88, 100, 113, 121, 142, 150, 162, 206, 217, 226, 262, 282, 324, 402, 453, 563, 630, 639, 684], "ζ = 3/4*": [22, 25, 34, 85, 92, 92, 94, 120, 126, 138, 141, 155, 207, 227, 234, 249, 278, 316, 393, 452, 580, 625, 644, 674], "ζ = 1": [25, 28, 37, 84, 90, 98, 102, 123, 125, 128, 141, 158, 202, 236, 237, 242, 277, 311, 389, 451, 590, 616, 654, 665]}}, "density_of_states": {"bin_width_cm-1": 40, "percent_of_modes": [3, 13, 17, 13, 5, 6, 4, 10, 3, 6, 3, 1, 0, 0, 4, 8, 5, 0], "percent_imaginary": 0.4}, "mean_frequency_cm-1": null, "zero_point_energy_meV_per_atom": null, "vibrational_entropy_J_per_K_mol_atoms": null, "isochoric_heat_capacity_J_per_K_mol_atoms": null}, "structure": {"cell": {"a": 3.999, "b": 5.915, "c": 11.15}, "sites": [["Bi", "4i", 0, 0, 0.3053], ["Cu", "4g", 0, 0.2204, 0], ["O", "8l", 0, 0.2518, 0.162]], "relaxed_in": "r²SCAN", "starting_structure": "a calculated one from the Alexandria database"}, "ground_state": {"method": "r²SCAN", "program": "our DFT code", "energy_above_hull_meV_per_atom": 95, "magnetic_order": "none"}, "notes_on_the_results": {"notes": ["The force constants are from frozen waves at 5 distinct wavevectors, on a superlattice that is at least 7 Å across. One more wave was calculated, where the interpolation was imaginary.", "There are imaginary modes at 1 of the 6 wavevectors that were calculated. The lowest calculated mode is 42i cm⁻¹ at q = (2/5, 0, 0). It has 62% of its kinetic energy on O and 31% on Bi. O moves furthest. So the crystal would distort at 0 K, unless zero-point motion prevents it. Heat can make such a structure stable, which harmonic phonons can't show. The interpolation between the waves goes down to 74i cm⁻¹, which may be its own error.", "At q = (2/5, 0, 0) it gave 75i, and a frozen wave 42i.", "The sums over the modes don't count as values, since they need every mode to be real. With every imaginary mode, which is 0.4% of all, taken as a real one of the same size, the sums over the zone give a mean frequency of 255 cm⁻¹, a zero-point energy of 47.4 meV per atom, and at 298 K an entropy of 30.0 and a heat capacity of 21.2 J/(K·mol of atoms). The lowest gap in the spectrum runs from 454 to 544 cm⁻¹.", "The dispersion's lines are in the reciprocal axes of the conventional cell, and run from Γ up to the wave that doubles the primitive cell. A point with * is interpolated, which is least sure for the lowest branches, and can make a real mode imaginary. At ζ = 0 the longitudinal modes have their shift for that direction. On a superlattice under 10 Å across, a low mode with * can be off by half or more, as one was in our test of HfVGe. A mode with * that lies below the lowest calculated one may be the interpolation's own error. Here the interpolation may well make the lowest modes too soft.", "The remaining notes are on the crystal's structure and ground state.", "Another structure of this formula, one from the Materials Project in space group P2_1/m, lies 46 meV per atom below the crystal."]}, "run_times": {"this_property": ["Our DFT code, r²SCAN single point, 2 runs (8 atoms): 17 s (384 k-points) and 18 s (480 k-points) on 4 vCPUs (AMD EPYC).", "Our DFT code, r²SCAN single point, 38 runs: from 12 s (8 atoms, 384 k-points) to 3.0 min (40 atoms, 96 k-points) on 16 vCPUs, summing to 23 min.", "Our DFT code, r²SCAN DFPT permittivity and Born charges with their ground state (8 atoms, 192 k-points, further k-points of its own for the field's response): 32 s on 16 vCPUs (AMD EPYC).", "phonopy, phonon spectrum and thermal properties from given force constants (8 atoms): 3 s on 4 vCPUs (AMD EPYC).", "phonopy, phonon density of states from given force constants (8 atoms): 2 s on 4 vCPUs (AMD EPYC).", "phonopy, phonon dispersion from given force constants (8 atoms): 1 s on 4 vCPUs (AMD EPYC).", "Together these used 6.3 vCPU-hours."]}}